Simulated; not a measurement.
{"subject": "A step of wet etching: the Zn–S bond of Zn(OH)(H₂O)₂–SH, attacked in water by H₃O⁺ (hydrolysis), with 3 further water molecules", "context": "The cluster is a free molecule that stands for one site of ZnS, with no lattice to hold it. A metal starts with at most four neighbours here, fewer than it has in many solids, and so may react far more easily than its film. Its levels include its uptake of water, which is taken to be fast, so they aren't like for like with a nonmetal's. It can take up only the case's own few waters, which it shares with any second metal, so it may still have too few. The etchant is met in acid baths. Clusters and etchants are crossed systematically, so this needn't be a workable etch, and one step's rate isn't a film's etch rate.", "cluster_smiles": "[OH][Zn:1](<-[OH2])(<-[OH2])[SH:2]", "etchant_smiles": "[OH3+:3]", "numbered_atoms": "1 is the centre, 2 leaves it, and 3 or an atom like it attacks. Protons on N, O, S and halogens are free to move, so the names are of the starting forms.", "total_charge": 1, "method": {"search": "A learned potential (OrbMol-v2), with a correction for the solvent that we fitted to DFT, searched at random for the complexes, intermediates and saddles, with protons passing directly or by way of the other molecules. It kept only paths on which the named etchant breaks the named bond, though a water may bind the centre too, and which leave the cluster's other bonds whole. So an attack by another of the molecules, on another bond or on a capping group may be faster. Most of that search ran on a quicker network that we taught to copy the potential, which then refined the lowest. A second search tried more of the waters on each metal, and other ways of sharing them and their protons, at the minima and saddles of the likelier paths, and a third did so again at those that then seemed to decide the barrier. DFT converged those that seemed clearly lower, and ωB97M-V chose among them. B3LYP-D4 binds each of a metal's ligands about 10 kJ/mol more weakly than ωB97M-V. That, and its liking for H₃O⁺, were then allowed for in choosing those forms, the paths and the side wells. All structures are closed shells, so no path by way of radicals, or of the solid's own electrons and holes, was searched.", "structures_and_vibrations": "B3LYP-D4 in PySCF, in a C-PCM continuum of water with SMD's radii (but at least 2 Å for metals), then converged the lowest candidates, followed each saddle downhill to both its ends by relaxations in short steps, and gave the vibrations, by differences of its forces. Its basis is def2-SVP on H to F, and def2-TZVP on heavier atoms without the main groups' f functions, with diffuse functions on N, chalcogens and halogens. Every structure, vibration and energy here is from DFT or beyond. ", "energies": "Final energies are single points by PySCF, in the def2-TZVPD basis with density fitting, in SMD's continuum of water at 25 °C, with SMD18's radii for Br and I and at least 2 Å for each metal. Elements past Kr have def2's scalar-relativistic core potentials, and there is no other relativity, no spin–orbit coupling and no counterpoise correction. The second continuum is C-PCM, with 1.2 times the van der Waals radii (1.32 Å for H, and at least 2.4 Å for metals) and no surface tensions. The values in a vacuum are on the same structures. There most ions with two or more negative charges don't bind their last electrons, which only the basis holds in. CCSD(T) is a composite estimate of its basis limit in a vacuum, with ωB97M-V's solvation energy added: Hartree–Fock in quadruple zeta, MP2's correlation extrapolated from triple and quadruple zeta (both by PySCF), and Psi4's DLPNO-CCSD(T) less its local MP2 in triple zeta, with its normal cut-offs, but for a tight one on pairs and looser ones on triples. The bases are jun-cc-pV(n+d)Z for H, B to F and Al to Cl, cc-pwCVnZ for the d block, and aug-cc-pwCVnZ less its highest diffuse shell for the heavier p block, with core potentials from Cu on. The d block's outer cores and the heavier p block's d shells are correlated, and other cores are frozen. On 14 small reactions of ours, the local approximation was 0.014 eV (0.6% of their mean size) from canonical CCSD(T) on average, and at most 0.04 eV (3%), and bound every complex a little too weakly. ωB97M-V was repeated in def2-QZVPPD, as a check of the basis. Psi4 repeated ωB97M-V as a second code, with PCMSolver's IEF-PCM on the same spheres, in the median of five tilings. It began from PySCF's orbitals in a small basis, and took from PySCF SMD's surface tensions and any core potentials' integrals.", "charges_and_bond_orders": "Charges, Wiberg's bond orders (both in intrinsic atomic orbitals) and frontier levels are ωB97M-V's in SMD. Atoms are numbered by their lines in that point's own structure, and angles are in degrees.", "free_energies": "A free energy adds to each method's energy the zero-point and thermal terms of a rigid rotor and harmonic oscillator, with Grimme's free-rotor entropy for soft modes, at 1 mol/L. Each state is the lowest arrangement that was found for it, with no symmetry number or entropy of conformers, so values are for one bond. Changes of conformer and of hydrogen bonds, the moves of protons away from an intermediate's centre or within the reactants' and products' complexes, and a metal's uptake of water are all taken to be fast.", "barriers_and_rates": "The barrier is the largest rise in free energy along the path, from the separate reactants, their complex, or any intermediate that is reached before that rise's top. B3LYP-D4, with estimated thermal terms, judges which minima off the path are so reached. But where such a minimum seemed deep enough to raise the barrier, and its way in lay within about 30 kJ/mol of that top, ωB97M-V at 25 °C settles it for all methods. Every method's barrier is along the path that is lowest by ωB97M-V, which needn't be its own lowest. Rates are Eyring's, with no tunnelling or recrossing. The continuum is that of pure water at 25 °C at every temperature, which is a rough stand-in for a hot or concentrated bath, and its own entropy is counted in the energy. Bringing molecules together costs a gas's entropy here, so a barrier from the separate reactants probably grows too fast with temperature, by roughly 15 kJ/mol in 100 K, and these rates give no reliable activation energy."}, "known_errors": "These calculations missed their check against measurements, in every method. On 31 measured rates of molecules in water, ωB97M-V's barriers are 13 kJ/mol (17%) off on average, which is over a hundredfold in rate. It orders 49 of 53 clearly different pairs of molecules' rates rightly, but its differences are about as far off as the measured ones are large. Against 19 etch rates of Si, Ge and their compounds, each taken as one site's barrier, it's 27 kJ/mol (30%) off, and orders only 16 of 21 clear pairs rightly, so it doesn't predict selectivities. Its 22 activation energies are 30 kJ/mol (51%) too low on average. No molecule tested an oxidation, fluoride's attack on Si, or any bond of Si or Ge but Si–O, and nothing tested HfO₂, ZrO₂, a low-k film or any III–V compound but AlN. For metals, ωB97M-V's barriers are 15 kJ/mol (29%) too low on average for eight exchanges on dissolved Al and Ga. Against nine etch rates of metals' oxides they are 44 (54%) too low, and order only 8 of 14 clear pairs rightly. Water's own path also runs in such a bath, so a barrier above water's doesn't mean that this etchant slows the step. In our own tests, three new searches in place of the one, with an earlier and less thorough way of following them up, moved 102 barriers by 4 kJ/mol (6%) on average, 13 of them by over 10, and by at most 26. Converging and vibrating the structures again in a triple-zeta basis on every atom moved 21 smaller cases' barriers by 1.2 kJ/mol (1.4%) on average, and by at most 4. The forces leave out the grid's response. Adding it, on a finer grid, moved 34 structures' free energies by 0.3 kJ/mol on average (0.4% of a typical barrier), and by at most 3.", "separate_reactants": {"about": "The zero of every level is the cluster alone at 1 mol/L, and the etchant together with its waters at 1 mol/L, each in the continuum. Its metal has taken up no more water there, so the other levels include any that it then binds.", "cluster": {"centre": "Zn2", "centre's_charge": 1.46, "centre's_neighbours": [{"atoms": "Zn2–S5", "group": "SH, which leaves", "length_ang": 2.273, "bond_order": 0.38, "charge": -0.83, "hydrogen_bonds_accepted": 0}, {"atoms": "Zn2–O1", "group": "OH", "length_ang": 1.907, "bond_order": 0.23, "charge": -1.22, "hydrogen_bonds_accepted": 0, "angle_from_the_leaving_atom": 132}, {"atoms": "Zn2–O3", "group": "OH₂", "length_ang": 2.135, "bond_order": 0.09, "charge": -0.81, "hydrogen_bonds_accepted": 0, "angle_from_the_leaving_atom": 114}, {"atoms": "Zn2–O4", "group": "OH₂", "length_ang": 2.138, "bond_order": 0.09, "charge": -0.81, "hydrogen_bonds_accepted": 0, "angle_from_the_leaving_atom": 108}], "highest_filled_eV": -8.79, "lowest_empty_eV": 0.65}, "etchant_with_its_waters": {"molecules": "H₃O⁺ + 3 H₂O", "highest_filled_eV": -12.24, "imaginary_modes_counted_as_real_per_cm": ["30i"]}}, "mechanism": "hydrolysis, in which the metal's uptake of water isn't counted as a step of its own", "lowest_path_found": [{"point": "the reactants' complex", "molecules": "ZnH₇SO₃⁺ + 4 H₂O", "free_energy_at_25_C_kJ_per_mol": {"ωB97M-V": -42.5, "PBE0-D3(BJ)": -47.8, "r²SCAN-D4": -44.1, "LC-ωPBE-D3(BJ)": -39.4, "ωB97M-V in C-PCM": -56.9}, "energy_without_thermal_terms_by_ωB97M-V_kJ_per_mol": -124.0, "centre": "Zn2", "centre's_charge": 1.48, "centre's_neighbours": [{"atoms": "Zn2–S5", "group": "SH, which leaves", "length_ang": 2.261, "bond_order": 0.4, "charge": -0.83, "hydrogen_bonds_accepted": 0}, {"atoms": "Zn2–O1", "group": "OH₂", "length_ang": 2.054, "bond_order": 0.12, "charge": -0.84, "hydrogen_bonds_accepted": 0, "angle_from_the_leaving_atom": 119}, {"atoms": "Zn2–O3", "group": "OH₂", "length_ang": 2.056, "bond_order": 0.12, "charge": -0.84, "hydrogen_bonds_accepted": 0, "angle_from_the_leaving_atom": 119}, {"atoms": "Zn2–O4", "group": "OH₂", "length_ang": 2.028, "bond_order": 0.13, "charge": -0.86, "hydrogen_bonds_accepted": 0, "angle_from_the_leaving_atom": 116}]}, {"point": "saddle 1", "what": "Between the two ends of its descents, Zn2–S5 breaks.", "unstable_mode_per_cm": "70i", "that_mode_mostly_changes": ["Zn2–S5"], "free_energy_at_25_C_kJ_per_mol": {"ωB97M-V": 13.1, "PBE0-D3(BJ)": 17.8, "r²SCAN-D4": 11.8, "LC-ωPBE-D3(BJ)": 25.6, "ωB97M-V in C-PCM": 0.4}, "energy_without_thermal_terms_by_ωB97M-V_kJ_per_mol": -69.0, "centre": "Zn2", "centre's_charge": 1.56, "centre's_neighbours": [{"atoms": "Zn2–S5", "group": "SH, which leaves", "length_ang": 3.329, "bond_order": 0.04, "charge": -0.81, "hydrogen_bonds_accepted": 2}, {"atoms": "Zn2–O1", "group": "OH₂", "length_ang": 2.101, "bond_order": 0.12, "charge": -0.82, "hydrogen_bonds_accepted": 0, "angle_from_the_leaving_atom": 90}, {"atoms": "Zn2–O3", "group": "OH₂", "length_ang": 2.076, "bond_order": 0.12, "charge": -0.81, "hydrogen_bonds_accepted": 0, "angle_from_the_leaving_atom": 166}, {"atoms": "Zn2–O4", "group": "OH₂", "length_ang": 2.083, "bond_order": 0.14, "charge": -0.82, "hydrogen_bonds_accepted": 0, "angle_from_the_leaving_atom": 64}, {"atoms": "Zn2–O8", "group": "OH₂", "length_ang": 2.07, "bond_order": 0.14, "charge": -0.83, "hydrogen_bonds_accepted": 0, "angle_from_the_leaving_atom": 87}, {"atoms": "Zn2–O9", "group": "OH₂", "length_ang": 2.117, "bond_order": 0.12, "charge": -0.82, "hydrogen_bonds_accepted": 0, "angle_from_the_leaving_atom": 87}]}, {"point": "the products' complex", "molecules": "ZnH₁₂O₆²⁺ + HS⁻ + H₂O", "free_energy_at_25_C_kJ_per_mol": {"ωB97M-V": -8.1, "PBE0-D3(BJ)": -0.8, "r²SCAN-D4": -10.0, "LC-ωPBE-D3(BJ)": 4.4, "ωB97M-V in C-PCM": -22.0}, "energy_without_thermal_terms_by_ωB97M-V_kJ_per_mol": -80.1, "centre": "Zn2", "centre's_charge": 1.57, "centre's_neighbours": [{"atoms": "Zn2–S5", "group": "SH, which leaves", "length_ang": 4.16, "bond_order": 0, "charge": -0.78, "hydrogen_bonds_accepted": 3}, {"atoms": "Zn2–O1", "group": "OH₂", "length_ang": 2.126, "bond_order": 0.12, "charge": -0.82, "hydrogen_bonds_accepted": 0}, {"atoms": "Zn2–O3", "group": "OH₂", "length_ang": 2.106, "bond_order": 0.12, "charge": -0.83, "hydrogen_bonds_accepted": 0}, {"atoms": "Zn2–O4", "group": "OH₂", "length_ang": 2.114, "bond_order": 0.12, "charge": -0.82, "hydrogen_bonds_accepted": 0}, {"atoms": "Zn2–O7", "group": "OH₂", "length_ang": 2.149, "bond_order": 0.1, "charge": -0.8, "hydrogen_bonds_accepted": 0}, {"atoms": "Zn2–O8", "group": "OH₂", "length_ang": 2.136, "bond_order": 0.11, "charge": -0.8, "hydrogen_bonds_accepted": 0}, {"atoms": "Zn2–O9", "group": "OH₂", "length_ang": 2.137, "bond_order": 0.11, "charge": -0.8, "hydrogen_bonds_accepted": 0}]}], "barrier": {"at_25_C_kJ_per_mol": {"ωB97M-V": 55.6, "PBE0-D3(BJ)": 65.5, "r²SCAN-D4": 55.9, "LC-ωPBE-D3(BJ)": 65.0, "ωB97M-V in C-PCM": 57.3}, "range_over_the_methods_kJ_per_mol": 9.9, "that_range_as_percent_of_ωB97M-V's_barrier": 18, "by_ωB97M-V_it_runs": "from the reactants' complex to saddle 1", "its_parts_by_ωB97M-V_kJ_per_mol": {"energy_in_a_vacuum": 43.3, "the_continuum": 11.8, "zero_point_energy": -1.2, "thermal_enthalpy": -1.1, "minus_T_times_entropy": 2.8}, "the_same_rise_by_the_structures'_B3LYP-D4_kJ_per_mol": 71.6, "the_same_rise_in_repeats_kJ_per_mol": {"ωB97M-V/def2-QZVPPD": 55.8, "ωB97M-V by Psi4": 58.2}}, "rates": [{"celsius": 25, "barrier_by_ωB97M-V_kJ_per_mol": 55.6, "log10_of_the_rate_per_second_with_1_mol_per_L_of_etchant": {"ωB97M-V": 3.1, "PBE0-D3(BJ)": 1.3, "r²SCAN-D4": 3.0, "LC-ωPBE-D3(BJ)": 1.4, "ωB97M-V in C-PCM": 2.8}}, {"celsius": 80, "barrier_by_ωB97M-V_kJ_per_mol": 55.7, "log10_of_the_rate_per_second_with_1_mol_per_L_of_etchant": {"ωB97M-V": 4.6, "PBE0-D3(BJ)": 3.2, "r²SCAN-D4": 4.6, "LC-ωPBE-D3(BJ)": 3.2, "ωB97M-V in C-PCM": 4.4}}, {"celsius": 160, "barrier_by_ωB97M-V_kJ_per_mol": 55.8, "log10_of_the_rate_per_second_with_1_mol_per_L_of_etchant": {"ωB97M-V": 6.2, "PBE0-D3(BJ)": 5.0, "r²SCAN-D4": 6.2, "LC-ωPBE-D3(BJ)": 5.1, "ωB97M-V in C-PCM": 6.0}}], "net_reaction": {"about": "That bond's reaction with the neutral reagent, between separate molecules in the continuum with no explicit water, each at 1 mol/L but for water, which is pure. Against eight measured equilibria, ωB97M-V's net reactions are 28 kJ/mol (109%) too favourable for the four in which HF replaces a borate's OH, and 6 (47%) off on average for the rest.", "smiles": "O + [OH][Zn](<-[OH2])(<-[OH2])[SH] >> S + [OH][Zn]([OH])(<-[OH2])<-[OH2]", "free_energy_at_25_C_kJ_per_mol": {"ωB97M-V": 48.8, "PBE0-D3(BJ)": 55.0, "r²SCAN-D4": 49.5, "LC-ωPBE-D3(BJ)": 49.7, "CCSD(T)": 47.3, "ωB97M-V in C-PCM": 52.8}, "energy_without_thermal_terms_by_ωB97M-V_kJ_per_mol": 68.8}, "starts_in_the_search": 11157, "series": ["Zn(OH)(H₂O)₂ bound to a chalcogen, in which what changes is the group that leaves", "Zn(OH)(H₂O)₂–SH with each etchant"], "structures_ang": {"the separate cluster": ["O 1.222 1.195 1.432", "Zn 0.555 -0.050 0.150", "O -1.248 -0.610 1.148", "O -0.659 1.051 -1.223", "S 1.553 -1.743 -0.993", "H 2.184 1.270 1.370", "H -1.761 -1.293 0.685", "H -1.098 -0.965 2.040", "H -1.018 1.875 -0.853", "H -0.192 1.317 -2.032", "H 0.461 -2.047 -1.723"], "the reactants' complex": ["O 0.380 -1.225 1.792", "Zn 0.735 0.789 1.599", "O -1.265 1.258 1.522", "O 1.308 1.003 -0.334", "S 2.044 1.808 3.136", "O -0.528 -2.083 -0.565", "O -0.651 1.916 -1.914", "O -2.231 0.047 -0.649", "O 1.842 -1.324 -1.692", "H 0.032 -1.643 0.954", "H -1.447 2.209 1.466", "H -1.720 0.838 0.738", "H 0.603 1.410 -0.913", "H 1.563 0.163 -0.791", "H 1.305 1.419 4.195", "H 0.288 -1.930 -1.100", "H 1.154 -1.746 2.057", "H -0.788 -3.005 -0.714", "H -1.353 1.317 -1.568", "H -0.956 2.813 -1.710", "H -3.164 -0.190 -0.761", "H -1.715 -0.797 -0.686", "H 2.614 -1.843 -1.413", "H 1.949 -1.200 -2.649"], "saddle 1": ["O 0.781 1.612 1.240", "Zn 0.067 0.785 -0.555", "O -0.687 2.608 -1.201", "O 2.023 0.840 -1.270", "S 1.895 -1.942 -0.004", "O -0.501 0.037 3.057", "O -1.072 -2.498 -0.905", "O -1.455 -0.154 0.489", "O -0.680 -0.181 -2.284", "H 1.749 1.629 1.309", "H -0.791 3.280 -0.507", "H -1.542 2.570 -1.662", "H 2.268 -0.080 -0.942", "H 2.087 0.803 -2.240", "H 1.711 -1.537 1.268", "H -0.031 -0.725 3.431", "H 0.453 1.119 2.032", "H -1.028 0.401 3.786", "H -0.128 -2.522 -0.581", "H -0.046 -0.220 -3.019", "H -1.565 -1.077 0.167", "H -1.253 -0.212 1.453", "H -0.892 -1.118 -2.057", "H -1.363 -3.417 -1.006"], "the products' complex": ["O 0.962 -0.404 -1.601", "Zn 0.193 0.822 -0.043", "O 0.936 -0.437 1.473", "O -1.649 -0.212 -0.138", "S -0.755 -3.011 -1.355", "O -0.639 -2.584 1.814", "O -0.602 2.242 -1.446", "O 2.017 1.932 -0.107", "O -0.577 2.096 1.489", "H 0.417 -1.239 -1.697", "H 1.842 -0.744 1.311", "H 0.391 -1.259 1.629", "H -2.067 -0.331 0.731", "H -1.474 -1.134 -0.479", "H -1.912 -2.941 -2.043", "H -0.827 -2.856 0.881", "H 0.943 0.022 -2.474", "H -0.236 -3.362 2.230", "H 0.052 2.592 -2.073", "H -1.318 1.884 -1.995", "H 2.794 1.399 -0.345", "H 2.252 2.371 0.727", "H -0.034 2.136 2.293", "H -0.709 3.019 1.218"]}, "run_times": ["search by a learned potential (OrbMol-v2) plus a model of solvation (24 atoms): 564 s on 32 vCPUs (Intel Xeon).", "convergence of saddles, with the descents to their ends, by B3LYP-D4 in C-PCM water, in PySCF, 2 runs (24 atoms): 673 to 676 s each on 8 vCPUs (Intel Xeon).", "relaxation of the lowest candidates by B3LYP-D4 in C-PCM water, in PySCF, 3 runs (24 atoms): 338 to 521 s each on 8 vCPUs (Intel Xeon).", "search by a learned potential (OrbMol-v2) plus a model of solvation, 6 runs (11 to 24 atoms): 79 to 742 s each on 16 vCPUs (AMD EPYC, Intel Xeon).", "vibrations by B3LYP-D4 in C-PCM water, in PySCF, 3 runs (24 atoms): 670 to 925 s each on 16 vCPUs (AMD EPYC, Intel Xeon).", "def2-TZVPD single points in PySCF, in four functionals in SMD water, and in ωB97M-V also in C-PCM and a vacuum, 10 runs (3 to 24 atoms): 17 to 1,173 s each on 4 vCPUs (AMD EPYC, Intel Xeon).", "relaxation of the lowest candidates by B3LYP-D4 in C-PCM water, in PySCF, 5 runs (3 to 13 atoms): 16 to 191 s each on 4 vCPUs (AMD EPYC).", "vibrations by B3LYP-D4 in C-PCM water, in PySCF, 5 runs (3 to 13 atoms): 7 to 233 s each on 4 vCPUs (AMD EPYC, Intel Xeon).", "search by a learned potential (OrbMol-v2) plus a model of solvation, 2 runs (3 atoms): 10 to 12 s each on 4 vCPUs (AMD EPYC).", "ωB97M-V/def2-QZVPPD single point in SMD water, in PySCF, 3 runs (24 atoms): 197 to 274 s each on 16 vCPUs (AMD EPYC).", "ωB97M-V/def2-QZVPPD single point in SMD water, in PySCF, 2 runs (11 to 13 atoms): 79 to 102 s each on 4 vCPUs (AMD EPYC, Intel Xeon)."]}